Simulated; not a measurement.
{"formula": "Li2Fe2Cl7", "space_group": "C2/m", "property": "magnetic ordering temperature, exchange couplings and magnons", "method": {"name": "r²SCAN+U+rVV10 (U = 2.5 eV on Fe) fit to collinear orders' energies, with a classical Monte Carlo", "program": "The DFT code and UppASD 6.0.2", "known_error": "On oxides and fluorides with a U it was mostly too low, and came within a quarter of the measured ordering temperature for 7 of 9 in our first test but only 1 of 11 in a second, where it gave 0.1 to 2 times the measured one, and it was far too high for a ferromagnetic iodide."}, "notes": ["These values belong to the calculated collinear order, which may well not be the real one, and another order would have others.", "The couplings are from the energies of collinear orders, with the relaxed crystal held. 19 runs were made, in cells of up to 22 atoms. The k-meshes have 30 to 75 points.", "The Curie–Weiss temperature is much rougher than an ordering temperature, and can have the wrong sign where couplings compete.", "With the same couplings, quantum spins S would have mean-field and Curie–Weiss temperatures (S + 1)/S times as large as these classical ones.", "With a U the couplings and magnons may still be too strong. Classical spins order too low, which can hide that in the temperature.", "The remaining notes are on the crystal's structure and ground state.", "In our tests on five chlorides and bromides, the gap in r²SCAN with a U was up to 1.5 eV too narrow.", "r²SCAN+U+rVV10 can choose the wrong magnetic order, or give one to a crystal that really has none."], "caution": "Some of these results are doubtful; see the notes after them.", "values": {"neel_temperature_K": null}, "structure": {"cell": {"a": 6.352, "b": 11.213, "c": 9.445, "beta": 106.05}, "sites": [["Li", "4g", 0, 0.1757, 0], ["Fe", "4i", 0.0871, 0, 0.7549], ["Cl", "2c", 0, 0, 0.5], ["Cl", "4i", 0.2147, 0, 0.1655], ["Cl", "8j", 0.2526, 0.1732, 0.8336]], "relaxed_in": "r²SCAN+U+rVV10 (U = 2.5 eV on Fe)", "starting_structure": "a calculated one from the Alexandria database"}, "ground_state": {"method": "r²SCAN+U+rVV10", "program": "dft", "energy_above_hull_meV_per_atom": 139, "magnetic_order": "antiferromagnetic"}, "notes_on_the_results": {"notes": ["Those differ slightly, which adds to the error of any difference between the runs, and can by itself fail a check.", "The fit is too poor for any of the figures below to be given as a value. Such a misfit comes from couplings of more than two spins, from orbitals that are filled differently in different orders, or from longer couplings than could be fitted.", "They are fitted to E = −Σ J e·e over pairs of unit vectors, so a positive J favours parallel spins. There are 7 couplings, out to 7.7 Å, which take in those of longer bonds. Of the couplings, 4 are too small to tell from none, and taken as none. The fit misses the energies by 13 meV per spin, where those energies span 170 meV per spin. The spins are Fe 4.5 μB, by the orders' net moments.", "The chief couplings in meV, each with the first atom's number of such neighbours: Fe–Fe +151.5 (1 at 4.63 Å), +20.6 (1 at 5.05 Å), −17.3 (1 at 5.96 Å).", "All of one atom's couplings add up to: Fe +155 meV.", "Cooled in UppASD, the model ends in a spiral or canted state, 17 meV per spin below this order. That gain is 18.3% of the cooled state's energy. In that state the Fe–Fe pairs at 5.96 Å that are parallel in this order have a mean cosine of −1.00. The gain is under twice what the fit misses its own energies by, so it doesn't show which state is really lower.", "In a classical Monte Carlo (UppASD) the cooled state orders at 120 K, against 733 K in mean field. That state isn't the collinear order that was calculated. In one direction its order has next to no stiffness, since its layers or chains are hardly coupled or since couplings cancel, and a lone layer or chain of such spins never quite orders. So the Monte Carlo's figure is only an estimate: the temperature at which the order spreads across the finite sample that was simulated, or across one of its layers. Whether and where the real crystal orders would depend on its anisotropy and on quantum fluctuations, which are left out. The Curie–Weiss temperature is +599 K for these classical spins."]}, "run_times": {"this_property": ["r²SCAN+U+rVV10 single point, 11 runs (spin-polarised): from 19 s to 1.9 min (both of those: 22 atoms, 36 k-points) on 16 vCPUs (Intel Xeon), summing to 7.0 min.", "r²SCAN+U+rVV10 single point, 8 runs (spin-polarised): from 49 s (22 atoms, 36 k-points) to 11 min (22 atoms, 30 k-points) on 16 vCPUs (Intel Xeon), summing to 32 min.", "UppASD, classical Heisenberg Monte Carlo temperature scan with the model's ground state (4 spins and 6 couplings per cell, supercells of some thousands of spins): 86 s on 16 vCPUs (AMD EPYC).", "Together these used 11 vCPU-hours."]}}